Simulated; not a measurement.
{"formula": "Ta5Ge3", "space_group": "I4/mcm", "property": "surface energy and work function", "of": {"face": "(1 1 0)", "termination": "half a plane of Ge, with 2 Ta at 1.06 Å beneath it as cut"}, "method": {"name": "r²SCAN on a slab", "program": "dft", "known_error": "In our r²SCAN tests, work functions were 0.2 eV too low on average and up to 0.7 (37 faces of 16 crystals), and five elements' mean surface energies within 21% of measurement; compounds' are untested."}, "notes": ["The surface stress is rough: in our test on one face of a metal, it went from 0.8 to 1.9 N/m with the mesh and the thickness.", "The cut leaves half of one plane on each side, and a face that ends in a whole plane can have very different values.", "The cut breaks 32.5 Ta–Ge (2.68 to 2.70 Å), 21.7 Ta–Ta (3.34 to 3.36 Å) and 2.7 Ge–Ge (2.58 Å) bonds per nm², for the two new faces together.", "The slab is bare and stoichiometric. A learned potential (PET-OMat) chose its cut and starting positions, from which r²SCAN relaxed it. A reconstruction may have been missed, and no other thickness was tried.", "The values leave out spin–orbit coupling."], "values": {"surface_energy_J_per_m2": 2.2, "work_function_eV": 4.64, "tensile_surface_stress_averaged_over_directions_N_per_m": 4.0, "outer_atoms_move_out_from_slab_middle_A": {"Ge": -0.06}}, "structure": {"cell": {"a": 10.106, "c": 5.16}, "sites": [["Ta", "4b", 0, 0.5, 0.25], ["Ta", "16k", 0.0745, 0.2231, 0], ["Ge", "4a", 0, 0, 0.25], ["Ge", "8h", 0.1667, 0.6667, 0]], "relaxed_in": "r²SCAN", "starting_structure": "a calculated one from the Materials Project", "slab": {"atoms": 64, "thickness_A": 14.3, "surface_cell": {"a": 7.6, "b": 10.32, "gamma": 109.8}}}, "ground_state": {"method": "r²SCAN", "program": "dft", "energy_above_hull_meV_per_atom": 21, "magnetic_order": "none"}, "notes_on_the_results": {"notes": ["Another cut of this face gives 2.31 J/m², as the mean of its two sides.", "The remaining notes are on the crystal's structure and ground state.", "The crystal lies 21 meV per atom above another structure of this formula, one from our own calculations in space group I4/mcm too but with its atoms arranged differently.", "Spin–orbit coupling takes the ground state's density of states at the Fermi level from 0.41 to 0.32 per eV per atom."]}, "run_times": {"this_property": ["The learned potential PET-OMat, first guess at the structure, which DFT may not use (16 atoms): 12 s on 4 vCPUs (AMD EPYC).", "The learned potential PET-OMat, screening and relaxations of candidate slabs, 3 runs (at most 112 atoms): from 71 s (1 face) to 3.3 min (12 faces) on 16 vCPUs (AMD EPYC), summing to 6.3 min.", "r²SCAN relaxation in a fixed cell, 4 runs (cell with vacuum): from 47 s (32 atoms, 49 k-points, 5 steps) to 1.9 min (64 atoms, 20 k-points, 7 steps) on 16 vCPUs (AMD EPYC), summing to 4.8 min.", "r²SCAN single point, 3 runs: from 5 s (48 atoms, 64 k-points, cell with vacuum) to 7 s (32 atoms, 480 k-points) on one H100 GPU, summing to 19 s.", "r²SCAN single point, 3 runs: from 71 s (16 atoms, 960 k-points) to 4.7 min (16 atoms, 858 k-points) on 4 vCPUs, summing to 8.7 min.", "r²SCAN single point, 2 runs: 39 s (16 atoms, 1,210 k-points) and 42 s (32 atoms, 121 k-points, cell with vacuum) on 16 vCPUs (AMD EPYC).", "Together these used 3.9 vCPU-hours and 19 s of an H100.", "These runs were for 4 cuts of its faces together."]}}